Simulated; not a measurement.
{"formula": "BaCuTeF", "space_group": "P4/nmm", "property": "relaxed structure and ground state", "method": {"name": "revPBE", "program": "dft", "in_general": "The crystal is relaxed with density functional theory in a plane-wave PAW code, using revPBE, a GGA functional, with spin. DFT starts from a learned potential's guess (PET-MAD or PET-OMat) where that lies near the starting structure, and from the starting structure too where the guess goes far. A few collinear magnetic orders are tried wherever a moment survives, and the relaxation keeps the starting symmetry unless such an order lowers it. All this is at 0 K, for perfectly ordered crystals, without zero-point energy, spin–orbit coupling, a Hubbard U or long-range dispersion forces.", "caveats": ["Spin–orbit coupling, which is left out, may narrow this gap. In our tests on 257 tellurides, pooled over methods from PBE and r²SCAN to hybrids and G₀W₀, it took 0.2 eV off the gap in the median, and up to 0.6."]}, "values": {"volume_Å3_per_atom": 24.3, "density_g_per_cm3": 5.94, "formation_energy_eV_per_atom": -1.884, "band_gap_eV": 1.07, "least_direct_gap_eV": 1.07, "magnetic_order": "none"}, "structure": {"origin_choice": 2, "cell": {"a": 4.484, "c": 9.668}, "sites": [["Ba", "2c", 0.25, 0.25, 0.3423], ["Cu", "2a", 0.75, 0.25, 0], ["Te", "2c", 0.25, 0.25, 0.8411], ["F", "2b", 0.75, 0.25, 0.5]], "relaxed_in": "revPBE", "starting_structure": "a calculated one from the Materials Project", "before_relaxation": {"space_group": "P4/nmm", "origin_choice": 2, "cell": {"a": 4.449, "c": 9.527}, "sites": [["Ba", "2c", 0.25, 0.25, 0.3412], ["Cu", "2a", 0.75, 0.25, 0], ["Te", "2c", 0.25, 0.25, 0.8409], ["F", "2b", 0.75, 0.25, 0.5]]}}, "notes_on_the_results": {"notes": ["Relaxed BaCuTeF: space group P4/nmm, 8 atoms in the primitive cell, 24.30 Å³ per atom, 5.94 g/cm³", "Neighbours: Ba has 4 F at 2.71 Å and 4 Te at 3.63 Å [BaF₄Te₄ square antiprism]. Cu has 4 Te at 2.72 Å and 4 Cu at 3.17 Å [CuTe₄ tetrahedron]. Te has 4 Cu at 2.72 Å and 4 Ba at 3.63 Å. F has 4 Ba at 2.71 Å. The shortest Ba–Cu distance is 4.00 Å.", "Formation energy: −1.884 eV per atom, from bcc Ba (space group Im-3m), fcc Cu (space group Fm-3m), trigonal Te (space group P3_121) and F₂ molecules.", "Magnetism: no moments survive from a start with parallel spins.", "Band gap (revPBE): 1.07 eV, direct, at Γ. Spin–orbit coupling, which is left out, may narrow this gap. In our tests on 257 tellurides, pooled over methods from PBE and r²SCAN to hybrids and G₀W₀, it took 0.2 eV off the gap in the median, and up to 0.6."]}, "run_times": {"this_calculation": ["revPBE single point, 2 runs (8 atoms): 7 s (75 k-points, spin-polarised) and 8 s (196 k-points) on 4 vCPUs (AMD EPYC).", "revPBE relaxation (8 atoms, 75 k-points, 6 steps): 10 s on 4 vCPUs (AMD EPYC).", "revPBE single point with band energies, 2 runs (8 atoms, 75 k-points): 4 s (bands at 3 k-points) and 9 s (bands at 58 k-points) on 4 vCPUs (AMD EPYC).", "Together these used 2.5 vCPU-minutes."]}}